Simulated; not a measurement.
{"formula": "Ba3Sr4In", "space_group": "P4/mmm", "property": "Bader charges", "method": {"name": "r²SCAN, with Bader's analysis of the density", "program": "our DFT code", "known_error": "In our tests on over 100 crystals, our DFT code's and VASP's mean charges of an element differed by 0.01 e in the median, and by about 0.3 e at most, in perchlorates, where our DFT code's match a calculation with all the electrons."}, "notes": ["Sites are numbered by element in the order of the structure's list, and are given only where an element's atoms differ by 0.05 e or more.", "A Bader charge is not an oxidation state: in a salt it's usually smaller, and in an alloy it also counts how the atoms share the space.", "Our own script averages the atoms' charges, and gives any maximum of the density on a bond between two like atoms of a non-metal or metalloid to those atoms.", "Electrons between the atoms, as in an electride, count as an atom's unless the density has a maximum there."], "caution": "The crystal's structure or ground state is in some doubt; see the notes after the results.", "structure": {"cell": {"a": 4.133, "c": 25.31}, "sites": [["Ba", "1a", 0, 0, 0], ["Ba", "2g", 0, 0, 0.2786], ["Sr", "2h", 0.5, 0.5, 0.1395], ["Sr", "2h", 0.5, 0.5, 0.4216], ["In", "1b", 0, 0, 0.5]], "relaxed_in": "r²SCAN", "starting_structure": "a calculated one from the Alexandria database"}, "values": {"mean_charges_e": {"Ba": 0.31, "Sr": 0.25, "In": -1.92}, "charges_of_unlike_sites_e": {"Sr1": -0.35, "Sr2": 0.85}, "mean_basin_volumes_Å3": {"Ba": 55.7, "Sr": 51.3, "In": 60.1}}, "ground_state": {"method": "r²SCAN", "program": "our DFT code", "energy_above_hull_meV_per_atom": 29, "magnetic_order": "antiferromagnetic"}, "notes_on_the_results": {"notes": ["The remaining notes are on the crystal's structure and ground state.", "Only some starts reach its moments, and DFT often gives such a metal moments that the real one lacks, so this one's may not be real."]}, "run_times": {"this_property": ["Our DFT code, r²SCAN single point with Bader charges, 2 runs (16 atoms, 144 k-points, spin-polarised): 5.9 to 22 min each on 16 vCPUs (AMD EPYC)."]}}